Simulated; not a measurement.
{"material": "AgMg(110) on LaAlO₃(10−14) (rhombohedral perovskite structure)", "family": "metal films on oxides and halides", "design": {"metal": "AgMg(110)", "substrate": "LaAlO3(10-14)"}, "interface": "AgMg(110) on LaAlO₃(10−14) (rhombohedral perovskite structure)", "metal_structure": "caesium chloride", "model": "A clean film on a clean face, at 0 K. It is strained to a common cell with at least six of its atoms to a layer, and never to a smaller one or a multiple of that, even where the two lattices match, so it usually meets the face at many different sites. The work of adhesion is the work to part them, or twice the metal's surface energy if that is less. The contact angle follows from it by the Young–Dupré equation.", "method": "r²SCAN+rVV10 with PAW at 450 eV, in the DFT code. The learned potential PET-MAD searched for the face's reconstruction and the film's placing, and DFT relaxed the lowest that it found, with the ceramic's lower half held and the film's outer layers rigid. There is no dipole correction. Each material's crystal and surface energy, and an insulator's band edges, were calculated once beforehand, and aren't among this design's timed runs.", "check_against_measurements": {"summary": "The work of adhesion was compared with published wetting, mostly read at second hand (Harding 1970, Ogino 1973, Li 1992, Gladkikh 2015, and others). Nearly all is of liquid drops, whose works were divided by 0.78, the median ratio of the liquids' measured tensions to the calculated surface energies. On 46 pairs, changes were 0.73 J/m² off, against 0.84 for predicting none, but changes of substrate alone were no better than predicting none, and Fe, Co and Ni on silica came out about 1 J/m² too low. So the least change is supported only for a change of metal. A single contact angle, fitted to all pairs, does better, at 0.60. Pairs that reacted in the laboratory were left out, though some are allowed here, such as Ti on MgO. The angle was not scored, and the height and the barrier are unchecked. Three pairs that were found later, on Y₂O₃ and BaTiO₃, were missed by 0.4 to 0.6 J/m², and leave those figures nearly as they are. Only 16 of the listed crystals were compared, so the rest are unchecked, as are films of Sb, Bi and compounds.", "properties": {"work of adhesion": {"bar": "missed, with an error in a change of 0.73 J/m² where at most 0.45 was allowed, and 73% of signs right where 80% were needed", "least_change_taken_as_resolved": "0.8 J/m²"}}, "failed": {"a work of adhesion's change between two substrates": "an error in a change of 0.68 J/m², against a bar of 0.45 and 0.60 for predicting no change"}}, "warnings": ["A barrier below about 1 eV may be no barrier at all, since r²SCAN's Fermi level stops near its own conduction edge, which lies up to 0.8 eV below HSE06's.", "The film is perfectly ordered, and none of its elements is let gather at a face. Its contact angle is only formal."], "work_of_adhesion_J_per_m2": 0.95, "work_to_part_J_per_m2": 0.95, "work_to_part_before_sides_relax_J_per_m2": 1.5, "work_to_part_by_PET_MAD_J_per_m2": 0.84, "given_back_as_sides_relax_J_per_m2": {"film": 0.22, "ceramic": 0.33}, "contact_angle_degrees": 98, "metal_surface_energy_J_per_m2": 1.09, "ceramic_surface_energy_mean_of_both_faces_J_per_m2": 1.85, "first_layer_above_highest_ceramic_atom_angstrom": 1.76, "first_layer_to_nearest_ceramic_atom": {"Ag–O": {"least_angstrom": 2.63, "mean_angstrom": 2.97, "film_atoms": 8, "film_atoms_near_the_least": 4, "near_means_within_angstrom": 0.35}, "Ag–La": {"least_angstrom": 3.28, "mean_angstrom": 3.78, "film_atoms": 8, "film_atoms_near_the_least": 4, "near_means_within_angstrom": 0.35}, "Ag–Al": {"least_angstrom": 3.05, "mean_angstrom": 3.83, "film_atoms": 8, "film_atoms_near_the_least": 2, "near_means_within_angstrom": 0.35}, "Mg–O": {"least_angstrom": 2.04, "mean_angstrom": 2.1, "film_atoms": 8, "film_atoms_near_the_least": 8, "near_means_within_angstrom": 0.35}, "Mg–La": {"least_angstrom": 3.17, "mean_angstrom": 3.39, "film_atoms": 8, "film_atoms_near_the_least": 6, "near_means_within_angstrom": 0.35}, "Mg–Al": {"least_angstrom": 2.8, "mean_angstrom": 3.37, "film_atoms": 8, "film_atoms_near_the_least": 4, "near_means_within_angstrom": 0.35}}, "in_the_top_angstrom_of_a_cell_of_the_bare_face": "4 O and 2 La", "area_angstrom2": 121.5, "film_principal_strains": [-0.0029, -0.0038], "angle_as_laid_between_film_shortest_in_plane_bond_and_face_shortest_repeat_degrees": 19.5, "k_mesh": [3, 2, 1], "electron_barrier_with_HSE06_edges_eV": 0.95, "ceramic_HSE06_gap_on_its_mesh_eV": 5.29, "barrier_range_over_the_middle_atoms_eV": 0.26, "barrier_definition": "The bulk's HSE06 conduction edge, lined up on the electrostatic potential at the slab's middle atoms, less the slab's r²SCAN+rVV10 Fermi level. The range is the span of those atoms' line-ups. That span is between single sites of a thin, relaxed slab, and isn't the mean's error. In 173 test designs the innermost atoms alone moved the mean by at most about 0.25 eV.", "bulk_HSE06_and_r2SCAN_edges_seconds_on_16_CPUs": 36, "crystals": ["LaAlO₃ is indexed in R-3c, with a = 5.353 Å, c = 13.077 Å, as DFT relaxed it. It started from the Crystallography Open Database's entry 1521190, which PET-MAD relaxed first.", "AgMg is indexed in Pm-3m, with a = 3.288 Å, as DFT relaxed it. It started from the Crystallography Open Database's entry 1509456, which PET-MAD relaxed first."], "structure_relaxed_by_PET_MAD": {"cell_angstrom": [[-9.266, 0.0, 0.0], [0.011, -13.109, 0.0], [0.0, 0.0, 30.029]], "elements": ["O", "O", "O", "O", "O", "O", "La", "La", "La", "Al", "Al", "Al", "Al", "Al", "Al", "La", "La", "La", "O", "O", "O", "O", "O", "O", "O", "O", "O", "O", "O", "O", "O", "O", "O", "O", "O", "O", "La", "La", "La", "La", "La", "La", "Al", "Al", "Al", "Al", "Al", "Al", "O", "O", "O", "O", "O", "O", "O", "O", "O", "O", "O", "O", "O", "O", "O", "O", "O", "O", "La", "La", "La", "La", "La", "La", "Al", "Al", "Al", "Al", "Al", "Al", "O", "O", "O", "O", "O", "O", "O", "O", "O", "O", "O", "O", "O", "O", "O", "O", "O", "O", "La", "La", "La", "Al", "Al", "Al", "La", "La", "La", "Al", "Al", "Al", "O", "O", "O", "O", "O", "O", "O", "O", "O", "O", "O", "O", "Mg", "Mg", "Mg", "Mg", "Mg", "Mg", "Mg", "Mg", "Ag", "Ag", "Ag", "Ag", "Ag", "Ag", "Ag", "Ag", "Mg", "Mg", "Mg", "Mg", "Mg", "Mg", "Mg", "Mg", "Ag", "Ag", "Ag", "Ag", "Ag", "Ag", "Ag", "Ag", "Mg", "Mg", "Mg", "Mg", "Mg", "Mg", "Mg", "Mg", "Ag", "Ag", "Ag", "Ag", "Ag", "Ag", "Ag", "Ag", "Mg", "Mg", "Mg", "Mg", "Mg", "Mg", "Mg", "Mg", "Ag", "Ag", "Ag", "Ag", "Ag", "Ag", "Ag", "Ag"], "positions_angstrom": [[-8.274, -7.912, 5.5], [-5.181, -12.282, 5.5], [-2.1, -3.542, 5.5], [-0.94, -11.727, 5.5], [-7.125, -2.988, 5.5], [-4.033, -7.357, 5.5], [0.005, -9.826, 6.442], [-6.18, -1.087, 6.442], [-3.088, -5.456, 6.442], [-0.106, -12.923, 6.59], [-6.291, -4.184, 6.59], [-3.198, -8.553, 6.59], [-6.032, -11.097, 6.59], [-2.95, -2.358, 6.59], [-9.124, -6.727, 6.59], [-6.166, -7.653, 6.442], [-3.074, -12.022, 6.442], [-9.259, -3.283, 6.442], [-1.509, -7.679, 6.476], [-7.683, -12.048, 6.476], [-4.602, -3.309, 6.476], [-4.646, -9.794, 6.476], [-1.564, -1.055, 6.476], [-7.738, -5.425, 6.476], [-7.026, -9.774, 7.612], [-3.945, -1.035, 7.612], [-0.852, -5.405, 7.612], [-5.375, -5.561, 7.612], [-2.282, -9.931, 7.612], [-8.467, -1.192, 7.612], [-8.512, -7.495, 8.087], [-5.419, -11.865, 8.087], [-2.338, -3.126, 8.087], [-0.627, -12.09, 8.087], [-6.812, -3.35, 8.087], [-3.719, -7.72, 8.087], [-4.611, -9.821, 9.212], [-1.53, -1.082, 9.212], [-7.704, -5.452, 9.212], [-7.697, -12.007, 9.212], [-4.616, -3.268, 9.212], [-1.523, -7.638, 9.212], [-7.697, -8.734, 9.183], [-4.604, -13.104, 9.183], [-1.523, -4.365, 9.183], [-1.524, -10.909, 9.183], [-7.71, -2.17, 9.183], [-4.617, -6.54, 9.183], [-6.096, -7.725, 9.175], [-3.004, -12.094, 9.175], [-9.189, -3.355, 9.175], [-0.04, -9.735, 9.175], [-6.226, -0.996, 9.175], [-3.133, -5.365, 9.175], [-5.511, -5.448, 10.459], [-2.418, -9.818, 10.459], [-8.604, -1.079, 10.459], [-6.965, -9.94, 10.459], [-3.884, -1.201, 10.459], [-0.791, -5.57, 10.459], [-8.339, -7.633, 10.608], [-5.246, -12.002, 10.608], [-2.165, -3.263, 10.608], [-0.699, -11.88, 10.608], [-6.884, -3.141, 10.608], [-3.792, -7.511, 10.608], [-9.163, -9.81, 11.825], [-6.215, -1.077, 11.825], [-3.053, -5.437, 11.802], [-6.143, -7.634, 11.814], [-3.053, -11.987, 11.761], [-9.239, -3.262, 11.815], [-9.249, -13.108, 11.888], [-6.172, -4.375, 11.874], [-3.034, -8.714, 11.844], [-6.13, -10.894, 11.891], [-3.085, -2.175, 11.844], [-9.219, -6.519, 11.873], [-1.42, -7.704, 11.922], [-7.636, -12.08, 11.937], [-4.573, -3.365, 11.926], [-4.619, -9.736, 11.888], [-1.62, -0.98, 11.882], [-7.759, -5.356, 11.878], [-6.932, -9.662, 13.058], [-3.999, -1.068, 13.04], [-0.804, -5.384, 13.071], [-5.428, -5.589, 13.069], [-2.211, -9.892, 13.032], [-8.542, -1.284, 13.064], [-0.627, -12.108, 13.406], [-6.888, -3.346, 13.523], [-3.705, -7.693, 13.413], [-8.419, -7.488, 13.523], [-5.401, -11.84, 13.398], [-2.312, -3.133, 13.39], [-4.455, -9.787, 14.522], [-1.644, -1.072, 14.509], [-7.686, -5.424, 14.674], [-7.517, -8.836, 14.632], [-4.588, -0.026, 14.379], [-1.514, -4.488, 14.467], [-7.679, -11.987, 14.638], [-4.63, -3.183, 14.536], [-1.432, -7.714, 14.529], [-1.534, -10.866, 14.376], [-7.86, -2.043, 14.637], [-4.61, -6.39, 14.459], [-6.001, -7.629, 14.788], [-3.026, -12.039, 14.397], [-9.31, -3.34, 14.787], [-9.13, -9.873, 14.49], [-6.301, -0.932, 14.495], [-3.106, -5.369, 14.409], [-5.398, -5.298, 15.762], [-2.149, -9.835, 15.693], [-8.872, -0.797, 15.633], [-6.52, -10.105, 15.624], [-3.998, -1.08, 15.692], [-0.761, -5.627, 15.756], [-9.712, -0.619, 17.466], [-14.489, -0.788, 17.26], [-9.716, -3.873, 16.955], [-14.634, -4.126, 17.5], [-10.014, -6.8, 17.499], [-14.933, -7.068, 16.925], [-10.17, -10.131, 17.256], [-14.953, -10.32, 17.459], [-12.058, -2.572, 17.494], [-7.406, -2.474, 17.576], [-12.326, -5.46, 17.773], [-7.691, -5.471, 17.989], [-12.57, -8.35, 17.522], [-7.968, -8.458, 17.6], [-12.353, -11.991, 17.645], [-7.746, -11.963, 17.915], [-12.255, -0.602, 19.82], [-7.723, -0.628, 19.929], [-12.365, -3.826, 19.952], [-7.644, -3.777, 20.027], [-12.335, -7.08, 19.959], [-7.803, -7.133, 20.041], [-12.462, -10.304, 19.826], [-7.702, -10.269, 19.951], [-9.961, -2.315, 19.612], [-14.578, -2.168, 19.724], [-10.024, -5.365, 19.848], [-14.673, -5.535, 19.862], [-10.132, -8.748, 19.714], [-14.746, -8.565, 19.561], [-10.076, -11.903, 19.63], [-14.64, -12.126, 19.618], [-10.044, -0.54, 22.204], [-14.677, -0.54, 22.204], [-10.041, -3.817, 22.204], [-14.675, -3.817, 22.204], [-10.039, -7.094, 22.204], [-14.672, -7.094, 22.204], [-10.036, -10.371, 22.204], [-14.669, -10.371, 22.204], [-12.36, -2.178, 22.204], [-7.726, -2.178, 22.204], [-12.357, -5.455, 22.204], [-7.724, -5.455, 22.204], [-12.354, -8.732, 22.204], [-7.721, -8.732, 22.204], [-12.351, -12.01, 22.204], [-7.718, -12.01, 22.204], [-12.361, -0.54, 24.529], [-7.728, -0.54, 24.529], [-12.358, -3.817, 24.529], [-7.725, -3.817, 24.529], [-12.355, -7.094, 24.529], [-7.722, -7.094, 24.529], [-12.352, -10.371, 24.529], [-7.719, -10.371, 24.529], [-10.043, -2.178, 24.529], [-14.676, -2.178, 24.529], [-10.04, -5.455, 24.529], [-14.673, -5.455, 24.529], [-10.037, -8.732, 24.529], [-14.67, -8.732, 24.529], [-10.034, -12.01, 24.529], [-14.668, -12.01, 24.529]]}, "structure_relaxed_by_DFT": {"cell_angstrom": [[-9.266, 0.0, 0.0], [0.011, -13.109, 0.0], [0.0, 0.0, 30.029]], "elements": ["O", "O", "O", "O", "O", "O", "La", "La", "La", "Al", "Al", "Al", "Al", "Al", "Al", "La", "La", "La", "O", "O", "O", "O", "O", "O", "O", "O", "O", "O", "O", "O", "O", "O", "O", "O", "O", "O", "La", "La", "La", "La", "La", "La", "Al", "Al", "Al", "Al", "Al", "Al", "O", "O", "O", "O", "O", "O", "O", "O", "O", "O", "O", "O", "O", "O", "O", "O", "O", "O", "La", "La", "La", "La", "La", "La", "Al", "Al", "Al", "Al", "Al", "Al", "O", "O", "O", "O", "O", "O", "O", "O", "O", "O", "O", "O", "O", "O", "O", "O", "O", "O", "La", "La", "La", "Al", "Al", "Al", "La", "La", "La", "Al", "Al", "Al", "O", "O", "O", "O", "O", "O", "O", "O", "O", "O", "O", "O", "Mg", "Mg", "Mg", "Mg", "Mg", "Mg", "Mg", "Mg", "Ag", "Ag", "Ag", "Ag", "Ag", "Ag", "Ag", "Ag", "Mg", "Mg", "Mg", "Mg", "Mg", "Mg", "Mg", "Mg", "Ag", "Ag", "Ag", "Ag", "Ag", "Ag", "Ag", "Ag", "Mg", "Mg", "Mg", "Mg", "Mg", "Mg", "Mg", "Mg", "Ag", "Ag", "Ag", "Ag", "Ag", "Ag", "Ag", "Ag", "Mg", "Mg", "Mg", "Mg", "Mg", "Mg", "Mg", "Mg", "Ag", "Ag", "Ag", "Ag", "Ag", "Ag", "Ag", "Ag"], "positions_angstrom": [[-8.274, -7.912, 5.5], [-5.181, -12.282, 5.5], [-2.1, -3.542, 5.5], [-0.94, -11.727, 5.5], [-7.125, -2.988, 5.5], [-4.033, -7.357, 5.5], [0.005, -9.826, 6.442], [-6.18, -1.087, 6.442], [-3.088, -5.456, 6.442], [-0.106, -12.923, 6.59], [-6.291, -4.184, 6.59], [-3.198, -8.553, 6.59], [-6.032, -11.097, 6.59], [-2.95, -2.358, 6.59], [-9.124, -6.727, 6.59], [-6.166, -7.653, 6.442], [-3.074, -12.022, 6.442], [-9.259, -3.283, 6.442], [-1.509, -7.679, 6.476], [-7.683, -12.048, 6.476], [-4.602, -3.309, 6.476], [-4.646, -9.794, 6.476], [-1.564, -1.055, 6.476], [-7.738, -5.425, 6.476], [-7.026, -9.774, 7.612], [-3.945, -1.035, 7.612], [-0.852, -5.405, 7.612], [-5.375, -5.561, 7.612], [-2.282, -9.931, 7.612], [-8.467, -1.192, 7.612], [-8.512, -7.495, 8.087], [-5.419, -11.865, 8.087], [-2.338, -3.126, 8.087], [-0.627, -12.09, 8.087], [-6.812, -3.35, 8.087], [-3.719, -7.72, 8.087], [-4.611, -9.821, 9.212], [-1.53, -1.082, 9.212], [-7.704, -5.452, 9.212], [-7.697, -12.007, 9.212], [-4.616, -3.268, 9.212], [-1.523, -7.638, 9.212], [-7.697, -8.734, 9.183], [-4.604, -13.104, 9.183], [-1.523, -4.365, 9.183], [-1.524, -10.909, 9.183], [-7.71, -2.17, 9.183], [-4.617, -6.54, 9.183], [-6.096, -7.725, 9.175], [-3.004, -12.094, 9.175], [-9.189, -3.355, 9.175], [-0.04, -9.735, 9.175], [-6.226, -0.996, 9.175], [-3.133, -5.365, 9.175], [-5.511, -5.448, 10.459], [-2.418, -9.818, 10.459], [-8.604, -1.079, 10.459], [-6.965, -9.94, 10.459], [-3.884, -1.201, 10.459], [-0.791, -5.57, 10.459], [-8.339, -7.633, 10.608], [-5.246, -12.002, 10.608], [-2.165, -3.263, 10.608], [-0.699, -11.88, 10.608], [-6.884, -3.141, 10.608], [-3.792, -7.511, 10.608], [-9.181, -9.815, 11.851], [-6.209, -1.078, 11.852], [-3.058, -5.443, 11.843], [-6.143, -7.632, 11.867], [-3.058, -11.995, 11.807], [-9.245, -3.269, 11.871], [-9.249, -13.103, 11.894], [-6.167, -4.365, 11.881], [-3.04, -8.714, 11.856], [-6.13, -10.896, 11.896], [-3.081, -2.175, 11.855], [-9.221, -6.527, 11.882], [-1.425, -7.711, 11.885], [-7.631, -12.083, 11.906], [-4.558, -3.37, 11.886], [-4.634, -9.727, 11.858], [-1.619, -0.971, 11.856], [-7.763, -5.348, 11.858], [-6.96, -9.672, 13.031], [-4.002, -1.047, 13.015], [-0.826, -5.386, 13.059], [-5.407, -5.585, 13.059], [-2.213, -9.913, 13.009], [-8.516, -1.268, 13.038], [-0.627, -12.096, 13.392], [-6.858, -3.331, 13.47], [-3.706, -7.696, 13.391], [-8.428, -7.48, 13.476], [-5.391, -11.837, 13.387], [-2.308, -3.122, 13.374], [-4.454, -9.794, 14.561], [-1.653, -1.068, 14.55], [-7.692, -5.418, 14.676], [-7.522, -8.846, 14.588], [-4.59, -0.037, 14.386], [-1.505, -4.477, 14.475], [-7.687, -11.989, 14.642], [-4.627, -3.214, 14.562], [-1.443, -7.69, 14.559], [-1.534, -10.851, 14.385], [-7.859, -2.034, 14.592], [-4.615, -6.402, 14.471], [-6.032, -7.637, 14.701], [-3.023, -12.039, 14.398], [-9.268, -3.335, 14.672], [-9.145, -9.857, 14.465], [-6.298, -0.92, 14.478], [-3.106, -5.367, 14.399], [-5.438, -5.311, 15.749], [-2.188, -9.767, 15.646], [-8.85, -0.819, 15.622], [-6.552, -10.089, 15.61], [-3.967, -1.14, 15.647], [-0.721, -5.603, 15.75], [-9.726, -0.61, 17.481], [-14.43, -0.794, 17.26], [-9.754, -3.882, 17.036], [-14.66, -4.122, 17.517], [-10.03, -6.813, 17.531], [-14.939, -7.077, 16.973], [-10.28, -10.144, 17.279], [-14.958, -10.337, 17.475], [-12.068, -2.578, 17.52], [-7.425, -2.444, 17.581], [-12.345, -5.462, 17.722], [-7.704, -5.482, 18.029], [-12.599, -8.334, 17.54], [-7.991, -8.503, 17.602], [-12.363, -12.011, 17.657], [-7.801, -11.918, 17.915], [-12.255, -0.614, 19.822], [-7.735, -0.626, 19.911], [-12.377, -3.839, 19.947], [-7.645, -3.76, 20.028], [-12.329, -7.066, 19.958], [-7.807, -7.156, 20.045], [-12.478, -10.301, 19.825], [-7.693, -10.264, 19.96], [-9.979, -2.325, 19.65], [-14.587, -2.155, 19.752], [-10.013, -5.357, 19.856], [-14.693, -5.549, 19.864], [-10.133, -8.766, 19.756], [-14.73, -8.562, 19.606], [-10.081, -11.894, 19.732], [-14.658, -12.144, 19.681], [-10.041, -0.538, 22.214], [-14.674, -0.538, 22.214], [-10.038, -3.816, 22.214], [-14.672, -3.816, 22.214], [-10.036, -7.093, 22.214], [-14.669, -7.093, 22.214], [-10.033, -10.37, 22.214], [-14.666, -10.37, 22.214], [-12.356, -2.177, 22.214], [-7.723, -2.177, 22.214], [-12.354, -5.454, 22.214], [-7.72, -5.454, 22.214], [-12.351, -8.731, 22.214], [-7.718, -8.731, 22.214], [-12.348, -12.008, 22.214], [-7.715, -12.008, 22.214], [-12.358, -0.538, 24.539], [-7.725, -0.538, 24.539], [-12.355, -3.816, 24.539], [-7.722, -3.816, 24.539], [-12.352, -7.093, 24.539], [-7.719, -7.093, 24.539], [-12.35, -10.37, 24.539], [-7.716, -10.37, 24.539], [-10.04, -2.177, 24.539], [-14.673, -2.177, 24.539], [-10.037, -5.454, 24.539], [-14.67, -5.454, 24.539], [-10.034, -8.731, 24.539], [-14.668, -8.731, 24.539], [-10.032, -12.008, 24.539], [-14.665, -12.008, 24.539]]}, "run_times": ["search of a film's placings with PET-MAD (184 atoms): 203 s on 16 vCPUs (AMD EPYC).", "r²SCAN+rVV10 relaxation of a slab, 5 runs (64 to 184 atoms): 33 to 522 s each on 16 vCPUs (AMD EPYC, Intel Xeon).", "r²SCAN+rVV10 levels of a slab (184 atoms): 156 s on 16 vCPUs (AMD EPYC)."]}